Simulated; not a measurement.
{"formula": "Rb2InHCl6", "space_group": "Cm", "property": "band gap", "method": {"name": "HSE06, without phonons or spin–orbit coupling, but for the values that name the coupling", "program": "dft"}, "notes": ["Coordinates of k are in the reciprocal axes of the conventional cell."], "caution": "The crystal's structure or ground state is in some doubt; see the notes after the results.", "values": {"band_gap_eV": 4.79, "gap_type": "indirect", "valence_top_at": "zone-boundary point k = (0.5, 0.5, 0)", "conduction_bottom_at": "Γ", "least_direct_gap_eV": 4.86, "least_direct_gap_at": "Γ", "band_gap_with_spin_orbit_eV": 4.79}, "structure": {"cell": {"a": 9.279, "b": 10.93, "c": 6.776, "beta": 128.97}, "sites": [["Rb", "4b", 0, 0.2417, 0], ["In", "2a", 0.4503, 0, 0.4783], ["H", "2a", -0.0713, 0, 0.4899], ["Cl", "2a", 0.1606, 0, 0.4092], ["Cl", "2a", 0.3272, 0, 0.0358], ["Cl", "2a", 0.6955, 0, 0.9426], ["Cl", "2a", 0.8469, 0, 0.59], ["Cl", "4b", 0.4947, 0.2255, 0.4915]], "relaxed_in": "r²SCAN+rVV10", "starting_structure": "a calculated one from the Alexandria database"}, "ground_state": {"method": "r²SCAN+rVV10", "program": "dft", "energy_above_hull_meV_per_atom": 25, "band_gap_eV": 4.0, "magnetic_order": "none"}, "notes_on_the_results": {"notes": ["Spin–orbit coupling doesn't change the gap in r²SCAN on this structure, and so is taken not to change HSE06's.", "The remaining notes are on the crystal's structure and ground state.", "The crystal's relaxation moved far from the starting structure."], "on_the_method": {"known_error": "In our tests on ten ionic halides to which it gave 4 to 6 eV, HSE06 was 1.1 to 2.6 eV narrower than the measured band gap."}}, "run_times": {"this_property": ["HSE06 single point with band energies (10 atoms, 3×3×3 k-mesh, bands at 6 k-points): 11 s on 16 vCPUs (Intel Xeon).", "r²SCAN single point, 2 runs (10 atoms): 20 s (150 k-points) and 27 s (45 k-points) on 4 vCPUs (Intel Xeon).", "r²SCAN single point with band energies, 2 runs (10 atoms, 45 k-points): 30 s (bands at 30 k-points) and 31 s (bands at 64 k-points) on 4 vCPUs (Intel Xeon).", "r²SCAN+SOC single point with band energies (10 atoms, 45 k-points, with a search for the band edges over many further k-points): 25 s on 16 vCPUs (Intel Xeon).", "Together these used 17 vCPU-minutes.", "Of these, the runs added for a study of the band edges with spin–orbit coupling (methods run: r²SCAN, r²SCAN+SOC) used 14 vCPU-minutes.", "A calculation may also rest on runs that weren't added for it."]}}